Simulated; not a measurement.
{"fragment": "PO", "formula": "PO", "face": "CoSi(100)", "about": "Part of a survey of atoms and small clusters of C, B, Si and P, some with N or O, which a precursor or co-reactant might leave in the thermal atomic layer deposition of CoSi on itself. The slab was cut from the crystal at rev-vdW-DF2's lattice (a = 4.419 Å), and is 7.5 Å thick, with its lowest 50% of atoms held and Co and Si outermost. In rev-vdW-DF2 it had the lowest surface energy, by only 1 to 3%, of 29 endings of 6 low-index faces that aren't polar, each in its smallest cell, at chemical potentials midway between those of the film's equilibria with its two neighbouring solids. In rev-vdW-DF2's tests of this slab with Cl, CO and an adatom, a finer k-mesh than the energies' moved an energy of adsorption by up to 0.008 eV (0.5%), a wider cell (where the site was the same) by 0.005 eV (0.3%), and more held layers by 0.01 eV (0.7%), where the percentages are of those energies' mean size. The clean slab has no moment in rev-vdW-DF2, but r²SCAN+rVV10 has a magnetic state that is 20 meV an atom lower, which isn't used.", "method": "Plane-wave PAW DFT. rev-vdW-DF2 made the structures and vibrations, from starts that learned potentials proposed, and r²SCAN+rVV10, optB88-vdW and RPBE are single points on those structures. optB88-vdW is close kin to rev-vdW-DF2, so their agreement shows little, and RPBE has no dispersion, so it binds large fragments too weakly. A star marks what is adsorbed. Each fragment is alone in its cell on a clean face, where a film that grows is crowded and rough. Energies are electronic, with no zero-point energy unless they say so. The slab is Co48Si48, with its lowest 48 atoms held, in a cell of 1.17 nm² by 22.5 Å, with a dipole correction. Its k-mesh is 2×2 shifted for structures and 3×3 for energies, which are extrapolated from a Gaussian smearing of 0.2 eV. Each energy had a search for lower electronic states. rev-vdW-DF2's also tested for a magnet, and the other methods have spin only where it found one. Free molecules and solids were relaxed in rev-vdW-DF2 too, in cells and meshes of their own, and each method has one cutoff for them and the slab. Atoms count as bonded within 1.22 times the sum of their covalent radii plus 0.1 Å, and hollows of different stacking aren't told apart. Wavenumbers are with the slab held still, so by the reduced mass the stretch of a bond to one of its atoms is too low, by up to about half where that atom is much the lighter.", "search": "The learned potential PET-MAD relaxed 40 starts, which were made by docking it at random sites. It then tried 16 changes to the lowest. Another learned potential relaxed 48 more starts. DFT relaxed 5 of the proposed structures.", "known_errors": ["Against 9 binding energies of H, O and small molecules on Ru, Rh and Ir, derived from measurements, the mean absolute error was 0.33 eV (29% of the mean size) in rev-vdW-DF2, 0.49 (43%) in r²SCAN+rVV10, 0.33 (29%) in optB88-vdW and 0.29 (25%) in RPBE. In rev-vdW-DF2, all of them were too strong. RPBE's error is mostly that of NH₃ and two alkanes, which it binds too weakly or not at all. In rev-vdW-DF2, 7 differences between them of over 0.2 eV (0.61 on average) were 25% off, and 100% had the right sign. So rev-vdW-DF2 missed our pass mark (0.2 eV and 25%, with differences under 50% off and 85% right in sign). Trends between faces are barely tested. No measured case had a halogen, a precursor or a large ligand, or was on Mo or a compound.", "No measured case had B, Si, P, a bare cluster or a C–C scission, and the error in an energy of formation grows with each atom.", "A random 75 early fragments were searched again, about three times as hard and from another seed. In rev-vdW-DF2 that found a state over 0.1 eV lower (3% of a mean formation energy) in 6 of them, by at most 0.8 eV. The larger ones among them had had about 50 to 65 starts on PET-MAD, where later ones have 112."], "formation_energy_eV": {"reaction": "H2O(g) + PH3(g) → PO* + 2.5 H2(g)", "rev-vdW-DF2": -1.22, "r²SCAN+rVV10": -1.28, "optB88-vdW": -1.2, "RPBE": -0.52, "range": "0.76 eV, 72% of their mean size (0.08 eV without RPBE)", "signs": "agree"}, "in_rev-vdW-DF2": {"bonded": "O to 1 Co and 1 Si; P to 2 Co and 1 Si", "bonds_to_the_slab_Å": {"O1–Si(s)": [1.72], "O1–Co(s)": [2.18], "P2–Co(s)": [2.21, 2.29], "P2–Si(s)": [2.4]}, "own_bonds_Å": {"O1–P2": 1.82}, "bader_charge_e": -1.06, "bader_charges_e": {"O1": -1.42, "P2": 0.36}, "work_function_eV": {"clean": 4.79, "with_it": 4.99}, "d_band_centre_of_the_bonded_atoms_when_clean_eV": -1.15, "moment_of_the_cell_μB": 0.46, "largest_move_of_a_slab_atom_Å": 0.25, "wavenumbers_cm-1": "170 195 243 323 412 599", "poses_and_their_eV_above_it_on_the_structures_mesh": [["O to 1 Co and 1 Si; P to 2 Co and 1 Si", 0.0], ["O to 1 Co and 1 Si; P to 2 Co and 2 Si", 0.13], ["O to 1 Si; P to 1 Co and 1 Si", 0.14], ["O to 1 Si; P to 2 Co and 2 Si", 0.15], ["O to 1 Co and 1 Si; P to 2 Co and 1 Si", 0.29]], "structure_Å": "O1 0.00 0.00 1.40; P2 1.81 0.06 1.33; Si(s) 0.10 -0.91 -0.05; Co(s) -0.80 1.46 -0.01; Co(s) 1.76 0.82 -0.83; Co(s) 2.33 -1.61 -0.02"}, "notes_on_the_results": {"doubts": ["It has a moment, but r²SCAN+rVV10 would make the whole slab a magnet. So that method ran without spin, and its energy includes rev-vdW-DF2's change with spin, of -0.01 eV."]}, "run_times": ["a search for a fragment's poses with the learned potential PET-MAD (98 atoms): 181 s on 16 vCPUs (AMD EPYC).", "relaxations with a learned potential, and not DFT (98 atoms): 6 s on one shared H100.", "rev-vdW-DF2 relaxation of a slab, 6 runs (96 to 98 atoms): 26 to 267 s each on 16 vCPUs (AMD EPYC, Intel Xeon).", "rev-vdW-DF2 single point on a slab, with a search for lower electronic states, 4 runs (96 to 98 atoms): 20 to 1,504 s each on 16 vCPUs (AMD EPYC, Intel Xeon).", "r²SCAN+rVV10 single point on a slab, with a search for lower electronic states, 2 runs (96 to 98 atoms): 140 to 236 s each on 16 vCPUs (AMD EPYC).", "optB88-vdW single point on a slab, with a search for lower electronic states, 2 runs (96 to 98 atoms): 38 to 1,380 s each on 16 vCPUs (AMD EPYC).", "RPBE single point on a slab, with a search for lower electronic states, 2 runs (96 to 98 atoms): 33 to 911 s each on 16 vCPUs (AMD EPYC, Intel Xeon).", "rev-vdW-DF2 force constants of an adsorbate by finite differences in the DFT code (98 atoms): 174 s on 16 vCPUs (AMD EPYC)."]}